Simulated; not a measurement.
{"formula": "InV2O6", "space_group": "P-1", "property": "phonon spectrum", "method": {"name": "harmonic phonons by finite displacements in r²SCAN+U", "program": "The DFT code for the forces and phonopy 4.13 for the interpolation, with our own scripts for the force constants and sums", "known_error": "In our tests of r²SCAN on magnetic insulators, mostly with a U, the highest optical frequency at Γ, without any longitudinal shift, was typically 1% from the measured one and at worst 35% (17 crystals), and the entropy, which lacks the spins' part, up to 22% too low (4)."}, "notes": ["The force constants are from frozen waves at 8 distinct wavevectors, on a superlattice that is at least 10 Å across.", "The LO–TO splitting is from Born charges and ε∞ found by perturbation theory with PBEsol+U, on the crystal as relaxed in PBEsol+U, with a U of 2.4 eV on V, so the longitudinal modes and the highest frequency are less sure than the rest.", "The optical frequencies at Γ are without the shift of the longitudinal modes.", "The sums over the modes are given whether or not the crystal survives to each temperature, and leave out anharmonicity, thermal expansion and the spins' part.", "An instability between the calculated wavevectors could be missed, as could a weak one to a uniform strain.", "The Debye temperature is that of a Debye spectrum with the same mean frequency, and can lie far from the usual one, which rests on the sound waves.", "Wavevectors q are in the reciprocal axes of the conventional cell.", "The remaining notes are on the crystal's structure and ground state.", "r²SCAN+U can choose the wrong magnetic order, or give one to a crystal that really has none.", "A U can give moments to a compound with one d electron that really has none, as it does the metal SrVO₃, and VO₂, whose ions really pair.", "With a U, an order of the d orbitals can distort a crystal far more than it really does."], "caution": "Some of these results are doubtful; see the notes after them.", "values": {"has_imaginary_modes": false, "highest_frequency_cm-1": 909, "optical_frequencies_at_gamma_cm-1": [93, 128, 133, 138, 145, 158, 172, 188, 197, 201, 205, 217, 223, 246, 252, 255, 257, 271, 279, 285, 288, 290, 332, 338, 346, 355, 362, 391, 393, 398, 407, 426, 459, 469, 474, 483, 492, 501, 503, 576, 583, 613, 709, 717, 732, 756, 758, 803, 832, 836, 843], "highest_longitudinal_frequency_at_gamma_cm-1": 906, "frequencies_at_zone_boundary_cm-1": {"q = (1/2, 1/2, 0)": [64, 91, 98, 104, 122, 131, 135, 149, 153, 194, 199, 199, 201, 208, 216, 233, 239, 251, 259, 259, 270, 281, 283, 288, 302, 317, 326, 341, 354, 359, 383, 396, 417, 431, 442, 442, 457, 481, 490, 492, 504, 512, 568, 589, 597, 722, 722, 739, 773, 778, 828, 831, 874, 883], "q = (1/2, 0, 0)": [75, 83, 93, 99, 131, 138, 142, 162, 174, 178, 185, 197, 205, 208, 216, 241, 245, 248, 257, 269, 275, 275, 288, 296, 296, 313, 324, 328, 348, 368, 374, 396, 407, 418, 434, 442, 461, 483, 486, 491, 501, 514, 571, 606, 646, 729, 732, 751, 771, 784, 801, 823, 843, 909], "q = (0, 0, 1/2)": [80, 81, 91, 95, 130, 133, 139, 149, 152, 157, 183, 189, 214, 224, 228, 232, 242, 247, 266, 269, 274, 276, 303, 307, 310, 317, 334, 339, 363, 363, 381, 390, 400, 408, 435, 451, 457, 469, 483, 483, 498, 498, 587, 596, 684, 695, 741, 750, 780, 792, 822, 831, 839, 858], "q = (0, 1/2, 0)": [82, 88, 92, 94, 101, 113, 131, 141, 154, 170, 199, 200, 203, 214, 218, 224, 231, 251, 254, 272, 277, 286, 298, 305, 310, 317, 334, 336, 352, 376, 388, 399, 408, 418, 422, 444, 459, 469, 497, 502, 508, 542, 579, 589, 666, 696, 710, 752, 758, 775, 822, 826, 843, 863], "q = (0, 1/2, 1/2)": [82, 83, 92, 95, 108, 116, 155, 157, 162, 178, 186, 194, 204, 210, 229, 237, 239, 246, 262, 266, 275, 277, 298, 304, 319, 321, 346, 355, 360, 362, 372, 393, 399, 411, 441, 452, 460, 464, 476, 491, 492, 498, 598, 599, 685, 707, 733, 751, 776, 793, 812, 838, 840, 853], "q = (1/2, 1/2, 1/2)": [83, 88, 102, 111, 119, 125, 149, 157, 167, 171, 186, 188, 213, 226, 235, 244, 246, 247, 251, 255, 271, 271, 300, 315, 320, 321, 332, 337, 354, 370, 376, 385, 408, 412, 430, 442, 462, 469, 477, 482, 490, 499, 584, 596, 659, 660, 726, 749, 810, 814, 828, 832, 847, 881], "q = (1/2, 0, 1/2)": [85, 90, 99, 102, 121, 125, 145, 162, 179, 183, 208, 208, 216, 217, 232, 243, 244, 248, 255, 266, 276, 279, 286, 300, 305, 313, 336, 344, 362, 367, 381, 384, 399, 404, 432, 442, 459, 461, 474, 482, 485, 488, 604, 623, 668, 671, 727, 743, 798, 808, 823, 833, 861, 875]}, "dispersion_cm-1": {"(ζ, 0, 0)": {"ζ = 0": [0, 0, 0, 93, 132, 135, 142, 145, 158, 188, 193, 197, 201, 217, 218, 236, 246, 252, 255, 262, 271, 279, 288, 289, 291, 333, 346, 355, 358, 362, 391, 393, 402, 415, 426, 459, 469, 480, 484, 495, 501, 503, 576, 583, 646, 709, 717, 732, 756, 781, 832, 836, 843, 907], "ζ = 1/4*": [53, 69, 90, 92, 118, 141, 145, 162, 168, 171, 195, 195, 204, 208, 216, 224, 245, 249, 254, 261, 270, 278, 285, 296, 297, 322, 335, 346, 359, 370, 382, 397, 401, 414, 432, 449, 470, 475, 488, 492, 500, 509, 575, 594, 646, 717, 732, 744, 752, 781, 823, 829, 842, 908], "ζ = 1/2": [75, 83, 93, 99, 131, 138, 142, 162, 174, 178, 185, 197, 205, 208, 216, 241, 245, 248, 257, 269, 275, 275, 288, 296, 296, 313, 324, 328, 348, 368, 374, 396, 407, 418, 434, 442, 461, 483, 486, 491, 501, 514, 571, 606, 646, 729, 732, 751, 771, 784, 801, 823, 843, 909]}, "(0, ζ, 0)": {"ζ = 0": [0, 0, 0, 93, 132, 135, 145, 149, 165, 177, 188, 197, 201, 207, 217, 225, 246, 252, 255, 257, 273, 279, 288, 290, 294, 333, 346, 350, 358, 362, 391, 393, 400, 415, 426, 459, 469, 481, 489, 501, 503, 534, 577, 583, 648, 709, 717, 748, 756, 767, 826, 836, 843, 844], "ζ = 1/4*": [48, 50, 78, 93, 113, 121, 143, 149, 162, 164, 190, 203, 206, 210, 219, 222, 238, 250, 255, 269, 276, 285, 289, 295, 302, 322, 338, 347, 355, 370, 390, 395, 402, 416, 427, 448, 468, 474, 492, 502, 506, 538, 578, 587, 654, 708, 710, 752, 755, 771, 823, 832, 840, 856], "ζ = 1/2": [82, 88, 92, 94, 101, 113, 131, 141, 154, 170, 199, 200, 203, 214, 218, 224, 231, 251, 254, 272, 277, 286, 298, 305, 310, 317, 334, 336, 352, 376, 388, 399, 408, 418, 422, 444, 459, 469, 497, 502, 508, 542, 579, 589, 666, 696, 710, 752, 758, 775, 822, 826, 843, 863]}, "(0, 0, ζ)": {"ζ = 0": [0, 0, 0, 93, 128, 133, 139, 145, 158, 178, 188, 197, 201, 206, 217, 224, 246, 252, 255, 258, 271, 279, 285, 288, 309, 332, 338, 346, 362, 363, 391, 393, 400, 407, 439, 459, 469, 477, 486, 501, 503, 505, 583, 613, 701, 709, 717, 736, 756, 772, 828, 836, 843, 843], "ζ = 1/4*": [43, 49, 90, 94, 122, 131, 146, 149, 154, 165, 175, 201, 205, 217, 223, 235, 246, 254, 257, 259, 266, 278, 288, 300, 313, 325, 334, 341, 353, 364, 387, 393, 404, 420, 439, 442, 467, 476, 483, 492, 499, 502, 585, 604, 688, 703, 726, 751, 771, 777, 829, 832, 837, 853], "ζ = 1/2": [80, 81, 91, 95, 130, 133, 139, 149, 152, 157, 183, 189, 214, 224, 228, 232, 242, 247, 266, 269, 274, 276, 303, 307, 310, 317, 334, 339, 363, 363, 381, 390, 400, 408, 435, 451, 457, 469, 483, 483, 498, 498, 587, 596, 684, 695, 741, 750, 780, 792, 822, 831, 839, 858]}}, "density_of_states": {"bin_width_cm-1": 50, "percent_of_modes": [0, 6, 7, 8, 11, 11, 8, 7, 7, 9, 2, 3, 2, 1, 4, 4, 6, 2, 0]}, "mean_frequency_cm-1": 389, "mean_frequency_by_element_cm-1": {"In": 149, "V": 351, "O": 442}, "debye_temperature_of_the_mean_frequency_K": 747, "widest_gap_cm-1": 21, "branch_groups": [{"branches": 42, "range_cm-1": [0, 547], "kinetic_energy_percent": {"O": 62, "V": 24, "In": 14}}, {"branches": 12, "range_cm-1": [568, 909], "kinetic_energy_percent": {"O": 85, "V": 15}}], "zero_point_energy_meV_per_atom": 72.4, "vibrational_free_energy_meV_per_atom": {"50 K": 72, "100 K": 71, "200 K": 63, "298 K": 48, "600 K": -33, "1000 K": -194}, "vibrational_entropy_J_per_K_mol_atoms": {"50 K": 1.0, "100 K": 4.0, "200 K": 11.4, "298 K": 17.9, "600 K": 32.5, "1000 K": 44.6}, "isochoric_heat_capacity_J_per_K_mol_atoms": {"50 K": 2.3, "100 K": 7.1, "200 K": 14.4, "298 K": 18.4, "600 K": 22.8, "1000 K": 24.1}, "isochoric_specific_heat_at_298_K_J_per_g_K": 0.529, "mean_on_site_force_constant_N_per_m": {"In": 205, "V": 488, "O": 230}, "rms_displacement_along_one_axis_at_298_K_Å": null, "rms_displacement_along_one_axis_at_0_K_Å": null, "rms_displacement_by_axis_at_298_K_Å": null}, "structure": {"cell": {"a": 5.045, "b": 6.643, "c": 7.137, "alpha": 105.61, "beta": 110.63, "gamma": 99.75}, "sites": [["In", "1a", 0, 0, 0], ["In", "1b", 0, 0, 0.5], ["V", "2i", 0.2652, 0.6351, 0.2247], ["V", "2i", 0.2727, 0.6261, 0.7238], ["O", "2i", 0.1616, 0.5759, 0.426], ["O", "2i", 0.1704, 0.5758, 0.9441], ["O", "2i", 0.1771, 0.8845, 0.7637], ["O", "2i", 0.2101, 0.89, 0.275], ["O", "2i", 0.3481, 0.2989, 0.1612], ["O", "2i", 0.3545, 0.3047, 0.6649]], "relaxed_in": "r²SCAN+U (U = 1 eV on V)", "starting_structure": "a calculated one from the Alexandria database"}, "ground_state": {"method": "r²SCAN+U", "program": "dft", "energy_above_hull_meV_per_atom": 34, "magnetic_order": "antiferromagnetic", "kind_of_order_is_decided_in_this_method": false}, "notes_on_the_results": {"notes": ["No mode is imaginary at the wavevectors that were calculated. Between them the interpolation dips to 11i cm⁻¹ in a few modes, which is probably its own error.", "The zone's boundary is listed only where a wave doubles the cell. The softest mode there has 72% of its kinetic energy on In and 23% on V. In moves furthest.", "The displacements are unsettled and may be far off, and the sums at 50 to 200 K are less sure than the rest, since they rest on the longest waves, which the interpolation makes too soft.", "The forces are those of its calculated antiferromagnetic order at 0 K.", "Its d or f orbitals are ordered, and how its modes split depends on which of their states the search found.", "The dispersion's lines are in the reciprocal axes of the conventional cell, and run from Γ up to the wave that doubles the primitive cell. A point with * is interpolated, which is least sure for the lowest branches, and can make a real mode imaginary. At ζ = 0 the longitudinal modes have their shift for that direction. Here the interpolation may well make the lowest modes too soft.", "The remaining notes are on the crystal's structure and ground state.", "The crystal's relaxation began in space group C2/m with 9 atoms in the primitive cell, and didn't keep that symmetry.", "Against the structure on which the magnetic orders were first compared, the lowest one's relaxation shifts atoms by up to 0.09 Å."]}, "run_times": {"this_property": ["r²SCAN+U single point, 259 runs (spin-polarised): from 56 s (36 atoms, 144 k-points) to 5.5 min (72 atoms, 72 k-points) on 16 vCPUs (AMD EPYC), summing to 12 h.", "PBEsol+U single point, 4 runs (36 atoms, spin-polarised): from 12 s (24 k-points) to 33 s (128 k-points) on 16 vCPUs (AMD EPYC), summing to 92 s.", "PBEsol+U search for the lowest filling of the orbitals (36 atoms, 6 k-points, spin-polarised, light settings): 3.5 min on 4 vCPUs (AMD EPYC).", "PBEsol+U relaxation (36 atoms, 48 k-points, spin-polarised, 9 steps): 50 s on 16 vCPUs (AMD EPYC).", "PBEsol+U single point with band energies, 3 runs (36 atoms, 120 k-points, spin-polarised): from 38 s (bands at 30 k-points) to 81 s (bands at 175 k-points) on 16 vCPUs (AMD EPYC), summing to 2.9 min.", "PBEsol+U DFPT permittivity and Born charges with their ground state (36 atoms, 60 k-points, 144-point k-mesh for the field's response in a reduced basis, spin-polarised): 13 min on 32 vCPUs (AMD EPYC).", "phonopy, phonon spectrum and thermal properties from given force constants (18 atoms): 34 s on 4 vCPUs (Intel Xeon).", "phonopy, phonon density of states from given force constants (18 atoms): 12 s on 4 vCPUs (Intel Xeon).", "phonopy, phonon dispersion from given force constants (18 atoms): 2 s on 4 vCPUs (Intel Xeon).", "Together these used 198 vCPU-hours."]}}